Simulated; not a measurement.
{"formula": "CaY2Mg9", "space_group": "R-3m", "property": "Bader charges", "method": {"name": "r²SCAN, with Bader's analysis of the density", "program": "our DFT code", "known_error": "In our tests on over 100 crystals, our DFT code's and VASP's mean charges of an element differed by 0.01 e in the median, and by about 0.3 e at most, in perchlorates, where our DFT code's match a calculation with all the electrons."}, "notes": ["A Bader charge is not an oxidation state: in a salt it's usually smaller, and in an alloy it also counts how the atoms share the space.", "Our own script averages the atoms' charges, and gives any maximum of the density on a bond between two like atoms of a non-metal or metalloid to those atoms.", "Electrons between the atoms, as in an electride, count as an atom's unless the density has a maximum there."], "caution": "Some of these results are doubtful; see the notes after them.", "structure": {"cell": {"a": 6.086, "c": 29.463}, "sites": [["Ca", "3a", 0, 0, 0], ["Y", "6c", 0, 0, 0.1461], ["Mg", "3b", 0, 0, 0.5], ["Mg", "6c", 0, 0, 0.3344], ["Mg", "18h", 0.1642, 0.8358, 0.2483]], "relaxed_in": "r²SCAN", "starting_structure": "a calculated one from the Alexandria database"}, "values": {"mean_charges_e": {"Ca": 1.33, "Y": 1.16, "Mg": null}, "mean_basin_volumes_Å3": {"Ca": 18.2, "Y": 23.9, "Mg": 25.8}, "electrons_outside_the_atoms_per_formula_unit": null}, "ground_state": {"method": "r²SCAN", "program": "our DFT code", "energy_above_hull_meV_per_atom": 30, "magnetic_order": "ferromagnetic", "kind_of_order_is_decided_in_this_method": false}, "notes_on_the_results": {"notes": ["The density has maxima away from the nuclei, whose 1.59 electrons per formula unit belong to no atom.", "Some are so faint that a small change of the density could remove them. Mg has −0.23 e with them and about −0.41 without, so its charge is not settled.", "The basins leave out 5% of the cell, where the density is under 0.001 electrons per bohr³ or belongs to no atom.", "The remaining notes are on the crystal's structure and ground state.", "The magnetic order is undecided, since the lowest states are too close to rank with confidence. DFT often gives a metal weak moments that the real one lacks, so this one's may not be real."]}, "run_times": {"this_property": ["Our DFT code, r²SCAN single point with Bader charges (12 atoms, 256 k-points, spin-polarised): 34 s on 16 vCPUs (AMD EPYC)."]}}